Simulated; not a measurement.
{"formula": "CaLaNi4Si2", "space_group": "P-6m2", "property": "orbital make-up of the electronic states", "method": {"name": "r²SCAN, with Löwdin's projections of the states", "program": "our DFT code", "known_error": "In our tests on 61 crystals, our DFT code and VASP agreed within 0.05 eV on a centre and 1 point on a share nine times in ten, but another choice of orbitals often changes a share by 10 to 60% of itself, and typically moves a centre by 0.1 eV, or by 0.3 for an early metal's d and 0.7 for a metal's p."}, "notes": ["Our DFT code projects the states on free atoms' orbitals, made orthogonal by Löwdin's method, and our own script averages over energy, so counts and shares are approximate.", "A shell's centre is the mean energy of the middle 80% of its filled states, over all its element's atoms, and its marks are the means around their 10% and 90% points. Its count includes its share of the bonds, so a formally empty shell has one too.", "Energies are from the Fermi level, and states are counted down to −12 eV, or −17 for La 5d and Si 3p. A shell may have gaps between its marks, so its centre is a mean and needn't be a level. Weight in a distant band can pull a mark far out, and the centre too.", "Densities of states are of both spins, and are converged to about 5%, except beside narrow peaks and in dips. Those at the Fermi level are averaged over about 0.1 eV, so beside a steep edge they take in its tail.", "The rest of the states lies in shells that aren't named, such as most elements' outer s, or in no orbital, as between the atoms. Most metals' empty p shells aren't projected on, so their neighbours' counts and shares take in part of that weight.", "The empty d shell of Ca is projected on for the shares, and not for the counts.", "The d shells of Ca and La are wide enough to take in part of the neighbours' states, so their weight in the filled states and at the Fermi level can be too high.", "The f shell of La is empty in the free atom, so its count is mixed in from other states, and its weight in the filled states and at the Fermi level depends much on the projection."], "structure": {"cell": {"a": 3.988, "c": 9.92}, "sites": [["Ca", "1a", 0, 0, 0], ["La", "1d", "1/3", "2/3", 0.5], ["Ni", "2g", 0, 0, 0.2882], ["Ni", "2h", "1/3", "2/3", 0.2067], ["Si", "2i", "2/3", "1/3", 0.2454]], "relaxed_in": "r²SCAN", "starting_structure": "a calculated one from the Open Quantum Materials Database"}, "values": {"filled_shells": {"La 5d": {"electrons_per_atom": 2.1, "centre_eV": -2.48, "lower_mark_eV": -6.8, "upper_mark_eV": -0.3}, "La 4f": {"electrons_per_atom": 0.2, "centre_eV": -1.8, "lower_mark_eV": -4.3, "upper_mark_eV": -0.3}, "Ni 3d": {"electrons_per_atom": 8.9, "centre_eV": -2.07, "lower_mark_eV": -3.7, "upper_mark_eV": -1.0}, "Si 3p": {"electrons_per_atom": 3.3, "centre_eV": -3.53, "lower_mark_eV": -5.6, "upper_mark_eV": -0.7}}, "states_at_the_fermi_level_per_eV_per_atom": 0.54, "mean_states_per_eV_per_atom_in_ranges_from_the_fermi_level": {"−1.5 to 0 eV": 1.28, "−0.3 to 0 eV": 0.65, "0 to 0.3 eV": 0.52, "0 to 1.5 eV": 0.57}, "shares_at_the_fermi_level_percent": {"Ni 3d": 43, "Si 3p": 17, "La 5d": 17, "Ca 3d": 6, "La 4f": 1, "the rest": 15}, "states_at_the_fermi_level_per_eV_per_atom_of_its_element": {"Ca 3d": 0.25, "La 5d": 0.73, "La 4f": 0.064, "Ni 3d": 0.47, "Si 3p": 0.38}}, "ground_state": {"method": "r²SCAN", "program": "our DFT code", "energy_above_hull_meV_per_atom": 10, "magnetic_order": "none"}, "notes_on_the_results": {"notes": ["Within 1.5 eV of the Fermi level the density of states, per eV and atom and averaged over about 0.1 eV, is highest (3.17) at −1.20 eV. It stays above half of that from −1.58 to −1.02 eV, which reaches beyond those 1.5 eV. Within 1.5 eV of the Fermi level it is lowest (0.40) at the upper end of that range."]}, "run_times": {"this_property": ["Our DFT code, r²SCAN single point with density of states, 2 runs (8 atoms, 400 k-points, 2,527-point k-mesh for the density of states): 80 to 82 s each on 4 vCPUs (AMD EPYC).", "Of these, the runs added for the analysis of the shells (methods run: r²SCAN) used 5.3 vCPU-minutes.", "Of these, the runs added for the analysis of the Fermi level (methods run: r²SCAN) used 5.5 vCPU-minutes.", "A calculation may also rest on runs that weren't added for it."]}}